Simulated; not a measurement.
{"formula": "Dy2MgGe2", "space_group": "P4/mbm", "property": "orbital make-up of the electronic states", "method": {"name": "r²SCAN, with Löwdin's projections of the states", "program": "our DFT code", "known_error": "In our tests on 61 crystals, our DFT code and VASP agreed within 0.05 eV on a centre and 1 point on a share nine times in ten, but another choice of orbitals often changes a share by 10 to 60% of itself, and typically moves a centre by 0.1 eV, or by 0.3 for an early metal's d and 0.7 for a metal's p."}, "notes": ["Our DFT code projects the states on free atoms' orbitals, made orthogonal by Löwdin's method, and our own script averages over energy, so counts and shares are approximate.", "A shell's centre is the mean energy of the middle 80% of its filled states, over all its element's atoms, and its marks are the means around their 10% and 90% points. Its count includes its share of the bonds, so a formally empty shell has one too.", "Energies are from the Fermi level, and states are counted down to −17 eV. A shell may have gaps between its marks, so its centre is a mean and needn't be a level. Weight in a distant band can pull a mark far out, and the centre too.", "Densities of states are of both spins, and are converged to about 5%, except beside narrow peaks and in dips. Those at the Fermi level are averaged over about 0.1 eV, so beside a steep edge they take in its tail.", "The rest of the states lies in shells that aren't named, such as most elements' outer s, or in no orbital, as between the atoms. Most metals' empty p shells aren't projected on, so their neighbours' counts and shares take in part of that weight.", "The d shell of Dy is wide enough to take in part of the neighbours' states, so its weight in the filled states and at the Fermi level can be too high.", "The remaining notes are on the crystal's structure and ground state.", "Dy is calculated as trivalent, with its 4f electrons held in the core, so their moment and levels are left out. Its PAW file is pslibrary's, regenerated with an added f projector that was set by agreement with VASP."], "structure": {"cell": {"a": 7.241, "c": 4.223}, "sites": [["Dy", "4g", 0.1779, 0.6779, 0], ["Mg", "2b", 0, 0, 0.5], ["Ge", "4h", 0.3774, 0.8774, 0.5]], "relaxed_in": "r²SCAN", "starting_structure": "a calculated one from the Materials Project"}, "values": {"filled_shells": {"Dy 5d": {"electrons_per_atom": 2.3, "centre_eV": -2.17, "lower_mark_eV": -7.0, "upper_mark_eV": -0.5}, "Ge 4s": {"electrons_per_atom": 1.4, "centre_eV": -8.81, "lower_mark_eV": -10.4, "upper_mark_eV": -5.7}, "Ge 4p": {"electrons_per_atom": 3.2, "centre_eV": -2.67, "lower_mark_eV": -5.3, "upper_mark_eV": -1.0}}, "states_at_the_fermi_level_per_eV_per_atom": 0.26, "mean_states_per_eV_per_atom_in_ranges_from_the_fermi_level": {"−1.5 to 0 eV": 0.48, "−0.3 to 0 eV": 0.25, "0 to 0.3 eV": 0.26, "0 to 1.5 eV": 0.38}, "shares_at_the_fermi_level_percent": {"Dy 5d": 69, "Ge 4p": 20, "the rest": 10}, "states_at_the_fermi_level_per_eV_per_atom_of_its_element": {"Dy 5d": 0.44, "Ge 4s": 0.003, "Ge 4p": 0.13}}, "ground_state": {"method": "r²SCAN", "program": "our DFT code", "energy_above_hull_meV_per_atom": 0, "magnetic_order_without_4f_moments": "none"}, "notes_on_the_results": {"notes": ["Within 1.5 eV of the Fermi level the density of states, per eV and atom and averaged over about 0.1 eV, is highest (0.83) at the upper end of that range. Within 1.5 eV of the Fermi level it is lowest (0.21) at +0.45 eV."]}, "run_times": {"this_property": ["Our DFT code, r²SCAN single point with density of states (10 atoms, 225 k-points, 1,296-point k-mesh for the density of states): 16 s on 16 vCPUs (AMD EPYC)."]}}